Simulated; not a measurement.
{"formula": "VOF3", "space_group": "P1", "property": "one free layer's structure and bands, and the energy to peel it off the crystal", "method": {"name": "r²SCAN+rVV10, with HSE06 for the gap that is marked so", "program": "dft", "known_error": "In our tests its exfoliation energies lay within the wide scatter of measurements for three crystals and 35% under the one measurement for a fourth, the gaps of 11 monolayers were on average a fifth narrower than tunnelling spectra give on a substrate (which itself narrows them), and the ionisation energies of three dichalcogenides were within 0.15 eV of the usual values on a substrate, so that with the narrow gaps their affinities came out 0.4 to 0.6 eV too large, while wide-gap BN's ionisation energy was 1.5 eV too small. Those tests were all without HSE06."}, "notes": ["Energies are for each Å² that the layer has in the crystal.", "Here k is in the reciprocal vectors of the layer's cell.", "The layer is polar, so its ionisation energies and affinities are for its lower face and then its upper one, by the heights in its structure.", "The layer's values leave out spin–orbit coupling.", "The shortest contact between the crystal's layers is F–F.", "The layer was relaxed with about 14 Å of vacuum between its images, keeping its symmetry, and wasn't tested for distortions or unstable vibrations.", "The space group and the ground state are the bulk crystal's, as are the sizes of the errors in the later notes, though their warnings about the method hold for the layer too.", "The remaining notes are on the crystal's structure and ground state.", "In our tests on thirteen oxides of pentavalent V, the gap in r²SCAN was from 13% narrower than the measured one to 30% wider, and more often wider."], "caution": "Some of these results are doubtful; see the notes after them.", "values": {"exfoliation_energy_meV_per_Å2": null, "exfoliation_energy_without_relaxing_the_layer_meV_per_Å2": 21.4, "layer_band_gap_eV": null, "layer_spacing_in_the_crystal_Å": 3.92, "shortest_contact_between_layers_Å": 2.77}, "structure": {"free_layer": {"layer_group_in_its_standard_setting": "p1", "cell": {"a": 4.745, "b": 11.348, "gamma": 93.09}, "columns": ["element", "x", "y", "height_Å"], "atoms": [["V", 0.0022, 0.0005, -0.177], ["V", 0.4461, 0.2495, -0.046], ["V", 0.0231, 0.4946, -0.037], ["V", 0.5257, 0.7465, 0.112], ["O", 0.1979, 0.9087, -0.811], ["O", 0.2309, 0.1473, -0.653], ["O", 0.2135, 0.3928, -0.609], ["O", 0.7369, 0.6611, 0.759], ["F", 0.6508, 0.7785, -1.481], ["F", 0.6433, 0.2948, -1.429], ["F", 0.768, 0.0374, -1.427], ["F", 0.8246, 0.5357, -1.395], ["F", 0.2625, 0.6367, -0.638], ["F", 0.7181, 0.8978, 0.594], ["F", 0.7087, 0.1673, 0.673], ["F", 0.7401, 0.4105, 0.717], ["F", 0.2871, 0.7798, 1.351], ["F", 0.1242, 0.0278, 1.434], ["F", 0.1758, 0.5326, 1.481], ["F", 0.2992, 0.2828, 1.481]], "relaxed_in": "r²SCAN+rVV10"}, "bulk_crystal": {"cell": {"a": 5.564, "b": 4.798, "c": 9.208, "alpha": 79.87, "beta": 87.47, "gamma": 88.36}, "sites": [["V", "1a", 0, 0, 0], ["V", "1a", 0.0163, 0.5058, 0.5045], ["V", "1a", 0.4448, 0.7501, 0.752], ["V", "1a", 0.5152, 0.2526, 0.2513], ["O", "1a", 0.2005, 0.0944, 0.0936], ["O", "1a", 0.2178, 0.6027, 0.6022], ["O", "1a", 0.2254, 0.8507, 0.8512], ["O", "1a", 0.7237, 0.3443, 0.3402], ["F", "1a", -0.0426, 0.6428, 0.0694], ["F", "1a", -0.012, 0.1448, 0.5681], ["F", "1a", 0.2472, 0.3535, 0.3558], ["F", "1a", 0.4779, 0.8943, 0.3208], ["F", "1a", 0.4673, 0.3877, 0.814], ["F", "1a", 0.4686, 0.5342, 0.1072], ["F", "1a", 0.4738, 1.0259, 0.6034], ["F", "1a", 0.721, 0.1006, 0.0982], ["F", "1a", 0.747, 0.5954, 0.5942], ["F", "1a", 0.6951, 0.8361, 0.8411], ["F", "1a", 0.9568, 0.2818, 0.8554], ["F", "1a", 0.9906, 0.7812, 0.3559]], "relaxed_in": "r²SCAN+rVV10", "starting_structure": "a calculated one from the Materials Project"}}, "ground_state": {"method": "r²SCAN+rVV10", "program": "dft", "energy_above_hull_meV_per_atom": 16, "magnetic_order": "none"}, "notes_on_the_results": {"notes": ["The state of the free layer is in doubt, since its cell was still changing at our limit on its steps. So the relaxed layer's figures are unreliable, and none is given as a value. Its structure is given as its runs left it.", "The layer changes its shape when it's freed, with atoms moving by up to 0.9 Å.", "The layer's gap comes out indirect, with its valence top at k = (0.5, −0.5) and its conduction bottom at a point near k = (0.4, 0.44), but by under 0.1 eV, too little for the method to settle.", "In HSE06, by the DFT code, at the same positions and without spin–orbit coupling or a dipole correction, the layer's gap is 4.96 eV, direct or nearly so. The crystal's gap in HSE06 is 4.88 eV.", "The remaining notes are on the crystal's structure and ground state.", "The crystal's relaxation moved far from the starting structure.", "The crystal lies 16 meV per atom above another structure of this formula, one from our own calculations in space group P2_1/c."]}, "run_times": {"this_property": ["r²SCAN+rVV10 single point, 7 runs (20 atoms): from 6 s to 15 s (both of those: 56 k-points) on 16 vCPUs (Intel Xeon), summing to 71 s.", "r²SCAN+rVV10 single point (20 atoms, 8 k-points, cell with vacuum): 31 s on 4 vCPUs (Intel Xeon).", "r²SCAN+rVV10 relaxation in a fixed cell, 12 runs (20 atoms, 8 k-points, cell with vacuum): from 10 s (7 steps) to 49 s (13 steps) on 16 vCPUs, summing to 5.3 min.", "r²SCAN+rVV10 single point with band energies, 2 runs (20 atoms, 10 k-points, cell with vacuum): 29 s (bands at 41 k-points) and 50 s (bands at 56 k-points) on 16 vCPUs (Intel Xeon).", "HSE06 single point with band energies (20 atoms, 6 k-points, bands at 1 k-point, cell with vacuum): 22 s on 32 vCPUs (Intel Xeon).", "HSE06 single point with band energies (20 atoms, 24 k-points, bands at 1 k-point): 20 s on 16 vCPUs (Intel Xeon).", "Together these used 2.4 vCPU-hours."]}}